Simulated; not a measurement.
{"formula": "ReF7", "space_group": "P-1", "property": "band gap", "method": {"name": "HSE06, without phonons or spin–orbit coupling, but for the values that name the coupling", "program": "dft", "known_error": "In our tests on crystals of molecules or rare-gas atoms, HSE06's gap was 2 to 4.6 eV narrower than our G₀W₀'s and 3.8 narrower than one measured band gap, though 0.3 above one edge of absorption."}, "notes": ["HSE06's band edges were sought on its k-mesh, at points where the ground state's bands lie at or near their edges, and where its own levels pointed to a narrower gap. So a place that symmetry doesn't fix is usually taken from those bands, and is only rough.", "The change that spin–orbit coupling makes to the gap is from HSE06 made self-consistent with it.", "Coordinates of k are in the reciprocal axes of the conventional cell."], "caution": "The crystal's structure or ground state is in some doubt; see the notes after the results.", "values": {"band_gap_eV": 4.36, "gap_type": "indirect, but nearly direct", "valence_top_at": "zone-boundary point k = (0, 0, 0.5)", "conduction_bottom_at": "near k = (0.3, −0.06, 0.28)", "least_direct_gap_eV": 4.38, "least_direct_gap_at": "near k = (0.31, −0.07, 0.36)", "band_gap_with_spin_orbit_eV": 4.3, "least_direct_gap_with_spin_orbit_eV": 4.32}, "structure": {"cell": {"a": 4.842, "b": 5.15, "c": 8.811, "alpha": 85.36, "beta": 98.5, "gamma": 111.75}, "sites": [["Re", "2i", 0.1367, 0.3498, 0.2457], ["F", "2i", 0.0286, 0.7467, 0.5709], ["F", "2i", 0.1195, 0.4518, 0.765], ["F", "2i", 0.2167, 0.9287, 0.8208], ["F", "2i", 0.2677, 0.6315, 0.099], ["F", "2i", 0.3372, 0.1353, 0.3508], ["F", "2i", 0.2481, 0.1931, 0.0947], ["F", "2i", 0.4222, 0.6242, 0.3633]], "relaxed_in": "r²SCAN+rVV10", "starting_structure": "a calculated one from the Materials Project"}, "ground_state": {"method": "r²SCAN+rVV10", "program": "dft", "energy_above_hull_meV_per_atom": 0, "band_gap_eV": 2.94, "band_gap_with_spin_orbit_eV": 2.88, "magnetic_order": "none"}, "notes_on_the_results": {"notes": ["The remaining notes are on the crystal's structure and ground state.", "The crystal's relaxation moved far from the starting structure."]}, "run_times": {"this_property": ["HSE06 single point with band energies, 2 runs (16 atoms): 7 s (24 k-points, bands at 3 k-points) and 47 s (48 k-points, bands at 7 k-points) on 16 vCPUs.", "HSE06+SOC single point with band energies (16 atoms, 24 k-points, bands at 3 k-points): 3.1 min on 16 vCPUs (Intel Xeon).", "Together these used 64 vCPU-minutes."]}}